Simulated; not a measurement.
{"formula": "LiAg2CuCl6", "space_group": "P1", "property": "altermagnetism and spin splitting", "method": {"name": "r²SCAN+U (U = 3 eV on Cu)", "program": "dft", "known_error": "Its classing of a given order agreed with a second analysis for all 137 antiferromagnets in our tests, so it is as sure as the calculated order and structure."}, "notes": ["The remaining notes are on the crystal's structure and ground state.", "r²SCAN+U can choose the wrong magnetic order, or give one to a crystal that really has none.", "Where Cu is beyond divalent, the gap and the moments can be false: r²SCAN with a U gave both to LaCuO₃, whose films are paramagnetic metals (Wang et al., arXiv:2504.07369, 2025)."], "caution": "The crystal's structure or ground state is in some doubt; see the notes after the results.", "values": {"is_altermagnet": false, "largest_spin_moment_within_a_sphere_μB": 0.56}, "structure": {"cell": {"a": 6.372, "b": 6.415, "c": 6.777, "alpha": 69.08, "beta": 63.21, "gamma": 64.81}, "sites": [["Li", "1a", 0, 0, 0], ["Ag", "1a", 0.2604, 0.2787, 0.1409], ["Ag", "1a", 0.775, 0.797, 0.6031], ["Cu", "1a", 0.45, 0.4705, 0.5638], ["Cl", "1a", 0.0957, 0.3727, 0.805], ["Cl", "1a", 0.1628, 0.8762, 0.3233], ["Cl", "1a", 0.3775, 0.6899, 0.8137], ["Cl", "1a", 0.5512, 0.2452, 0.3217], ["Cl", "1a", 0.6969, 0.0441, 0.8513], ["Cl", "1a", 0.8129, 0.5638, 0.3525]], "relaxed_in": "r²SCAN+U (U = 3 eV on Cu)", "starting_structure": "a calculated one from the Alexandria database"}, "ground_state": {"method": "r²SCAN+U", "program": "dft", "energy_above_hull_meV_per_atom": 42, "magnetic_order": "antiferromagnetic"}, "notes_on_the_results": {"notes": ["In the calculated order, spins are opposed in all of the Ag2–Cu pairs at 3.65 Å and in none at 3.83 Å. An element's sites are numbered as they come in the structure. The real crystal's pattern can be another.", "It isn't an altermagnet, since a translation takes one spin's atoms to the other's, which makes the two spins' bands the same at every k-point. None of the orders that were searched is one.", "The remaining notes are on the crystal's structure and ground state.", "The crystal has moments on Ag, which has no U, and in our tests on such compounds so narrow a gap in r²SCAN+U was typically a seventh of HSE06's."]}}